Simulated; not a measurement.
{"material": "amorphous SiO₂/largely crystalline HfO₂ with an oxide layer of 50% C and 50% Gd", "family": "dipole layers between amorphous silica and largely crystalline hafnia", "design": {"dopant": "Gd", "codopant": "C", "share": 50}, "added_cations_1e14_per_cm2": {"C": 3.63, "Gd": 3.63}, "method": "Learned potentials made this structure. NEP89 quenched the two films, and PET-MAD relaxed them, and then, with every mass set to 25 u, melted the middle of the stack at 5000 K, held it at 3200 K for 4.5 ps, cooled it to 1400 K in 9 ps and then to 100 K, and relaxed it. r²SCAN in VASP at 420 eV (PAW, Γ point, dipole correction) then relaxed it for up to 12 steps, towards 0.12 eV/Å. Atoms tagged 0 stayed where the potentials put them, and those tagged 2 moved as one body. A threshold shift is the vacuum step of a blank, which is the same stack with a layer of HfO₂, less this stack's. The learned potential is poor for open 4f shells, so it melted Y in place of Gd, and only the DFT relaxation tells the two apart. There Gd is trivalent, with its 4f electrons held in the core, so their levels are left out of the gap. In trials with C alone, no chain of bonds joined the silica to the hafnia in 12 of 16 cells. The shift of such a cell is that of two separate faces with the oxide between them, and not of a bonded gate stack. About half of the carbon was free CO₂. Our DFT code has no PAW file of Eu, Gd or Yb with 4f in the core, so VASP calculated these cells. The undoped ones are our DFT code's.", "check_against_measurements": "This method missed its check: for six elements, differences between mean shifts were 0.32 V off, where 0.25 was allowed and predicting no change gives 0.44. That supports a large change's direction, and not its size. The other quantities are unchecked. No measured shift was compared for C. Measured with Gd alone, in other stacks: about −0.35 V from a cap of unknown dose, though +0.11 V without the gate's silicon overlayer (Caraveo-Frescas et al., Applied Physics Letters, 2012).", "limits": "There is no silicon channel, gate metal or fixed charge, and the layer was put at the interface by hand. The potentials have no explicit long-range electrostatics. PET-MAD's energies favour large dipoles more than r²SCAN's do, so it probably exaggerates differences between layers. The slab's free faces can set its gap. The melt's height is fixed by an assumed volume for each oxide, which the added thickness mostly repeats.", "note": "This is one small glass. Its step scatters from glass to glass by 0.6 to 1.2 V, depending on the layer, so only the mean of many is a prediction. A state's shares are of its weight inside VASP's PAW spheres, and another division would give other shares.", "zero_of_the_shifts": "The blank only adds HfO₂ to HfO₂, which should shift nothing, yet its vacuum step lies 0.26 ± 0.05 V from that of the stack with no layer, for an unknown cause. So the zero of these shifts is unsure by about that much, and those from the blank were mostly more negative than the measured ones.", "threshold_shift_of_all_cells_V": {"mean": -0.53, "standard_error": 0.09, "cells": 125, "mean_from_the_stack_with_no_layer": -0.276}, "r2SCAN": {"vacuum_step_hafnia_less_silica_eV": -0.394, "slab_gap_eV": 4.098, "highest_filled_state_shares": {"O": 0.98, "Si": 0.0, "Hf": 0.0, "C": 0.0, "Gd": 0.01}, "lowest_empty_state_shares": {"O": 0.46, "Si": 0.49, "Hf": 0.01, "C": 0.0, "Gd": 0.04}, "threshold_shift_V": -0.572, "largest_force_left_eV_per_angstrom": 1.413, "dopants": {"C": {"effective_coordination_number": 2.44, "oxygen_bond_angstrom": 1.227, "share_of_its_oxygens_on_Si": 0.1, "share_of_its_oxygens_on_Hf": 0.2}, "Gd": {"effective_coordination_number": 4.46, "oxygen_bond_angstrom": 2.225, "share_of_its_oxygens_on_Si": 0.5, "share_of_its_oxygens_on_Hf": 0.3}}, "Si_O_Si_bridges": 44, "oxygens_on_one_Si": 8, "O_O_bonds": 0}, "HSE06_on_that_structure": {"slab_gap_eV": 5.225}, "structure_from_the_learned_potentials": {"cell_angstrom": [10.5, 10.5, 30.0], "elements": "O Si Si Si O O O Si O O O O O O O Si O O Si Si O O Si O O Si O O Si O Si O Si O Si O O O Si O O O O O Si Si O O O Si O O O O Si O O Si O O O O O Si O Si O Si Si Si O O O O Hf O O O Hf Hf O Hf O Hf Hf O O Hf O O O O Hf O O O O Hf Hf O O O Hf O O Hf O O O O Hf O Hf Hf O O Hf Hf Hf O O O O O O O O O Hf O O Hf Hf Hf Hf O O O O Hf O O O O O O C C Gd O O O O Gd C C Gd O Gd O O O O O O O", "tags": "0001010110010101001110110111000101111000000100001001010101111010110001011212121111122222121211121222222211212221121212112122121111212212112221111111111111111111111111", "positions_angstrom": [[7.743, 0.365, 5.711], [9.655, 6.299, 8.33], [7.18, 1.645, 6.586], [8.216, 6.402, 11.148], [1.966, 5.513, 5.913], [2.877, 3.904, 9.944], [10.245, 7.582, 7.545], [1.884, 9.03, 10.359], [0.801, 10.122, 10.805], [6.762, 8.245, 5.517], [7.498, 1.3, 8.164], [10.104, 1.907, 10.946], [8.402, 5.485, 7.679], [0.986, 5.708, 18.863], [0.429, 5.288, 8.252], [9.985, 2.056, 12.58], [3.124, 0.401, 6.938], [3.268, 7.054, 7.676], [1.808, 7.281, 12.441], [3.132, 3.037, 11.34], [5.689, 8.27, 11.626], [9.973, 4.476, 5.96], [4.28, 7.823, 11.08], [10.368, 0.62, 13.243], [5.882, 6.712, 7.504], [1.42, 4.418, 13.59], [6.776, 5.772, 10.814], [7.253, 9.95, 10.217], [1.796, 0.036, 7.808], [5.55, 1.588, 6.387], [4.544, 6.226, 8.262], [1.378, 7.572, 10.873], [3.195, 3.532, 8.354], [9.207, 6.567, 9.856], [8.197, 4.305, 13.378], [6.562, 4.159, 13.332], [8.151, 7.939, 11.776], [1.057, 1.199, 8.702], [6.973, 10.341, 8.713], [4.412, 6.795, 5.377], [4.245, 4.676, 7.88], [9.366, 8.758, 5.525], [4.045, 2.17, 8.463], [3.483, 6.936, 12.256], [7.913, 9.271, 6.106], [8.308, 4.665, 6.282], [7.144, 5.593, 5.478], [2.264, 9.379, 8.853], [1.304, 4.422, 15.191], [2.872, 6.86, 6.098], [5.365, 10.351, 8.355], [4.451, 6.698, 9.867], [7.734, 9.245, 7.754], [3.396, 9.154, 10.963], [6.051, 6.814, 5.892], [2.219, 1.73, 11.131], [7.751, 3.126, 6.256], [7.067, 9.163, 11.641], [0.38, 9.711, 15.418], [2.172, 7.589, 16.924], [1.158, 5.964, 13.068], [1.903, 3.441, 7.342], [8.802, 5.362, 12.282], [0.908, 4.65, 6.819], [2.784, 4.01, 12.664], [0.945, 10.082, 13.991], [0.64, 10.018, 6.836], [0.274, 8.526, 6.345], [4.538, 0.976, 7.505], [0.903, 1.174, 10.336], [1.712, 7.989, 5.707], [6.974, 10.313, 12.731], [3.455, 5.764, 18.94], [2.286, 5.776, 22.801], [10.024, 2.263, 20.476], [10.259, 2.281, 22.595], [8.265, 7.527, 17.273], [2.287, 9.277, 22.804], [4.781, 2.278, 20.481], [4.882, 5.808, 20.481], [3.359, 2.282, 18.924], [10.037, 5.658, 20.309], [3.463, 10.114, 15.644], [3.752, 9.275, 24.202], [6.417, 0.532, 23.1], [7.532, 2.283, 22.802], [5.004, 5.781, 22.618], [6.417, 7.53, 23.1], [8.872, 4.031, 20.853], [5.047, 0.529, 24.574], [8.614, 2.27, 19.022], [7.863, 4.032, 24.618], [10.013, 9.254, 20.459], [6.151, 4.036, 20.975], [0.898, 2.317, 18.954], [7.529, 9.282, 22.805], [6.115, 9.298, 18.952], [3.752, 2.275, 24.202], [9.009, 2.28, 24.182], [10.301, 7.531, 24.549], [7.861, 0.533, 24.617], [10.258, 5.78, 22.595], [3.751, 5.775, 24.2], [5.004, 9.281, 22.619], [6.15, 2.326, 18.988], [2.206, 0.552, 19.305], [2.604, 7.525, 24.618], [8.198, 8.731, 14.844], [2.604, 4.026, 24.618], [5.048, 7.527, 24.575], [1.172, 0.526, 23.083], [8.919, 7.359, 20.331], [2.241, 7.479, 19.295], [1.172, 4.025, 23.08], [3.633, 0.541, 20.732], [2.604, 0.525, 24.623], [7.465, 3.955, 19.373], [9.009, 5.779, 24.182], [2.274, 4.02, 19.37], [3.667, 4.031, 20.789], [10.303, 4.027, 24.551], [8.607, 9.428, 18.996], [10.3, 0.53, 24.55], [5.048, 4.029, 24.576], [6.13, 7.552, 20.937], [5.005, 2.282, 22.619], [6.152, 0.542, 20.929], [6.401, 7.287, 14.637], [4.776, 9.26, 20.477], [3.637, 7.507, 20.741], [2.287, 2.274, 22.804], [7.378, 7.624, 18.989], [1.172, 7.526, 23.08], [9.008, 9.28, 24.182], [7.43, 0.596, 19.291], [7.531, 5.781, 22.803], [0.92, 7.536, 20.86], [0.941, 4.038, 20.917], [7.862, 7.53, 24.617], [6.417, 4.031, 23.101], [10.257, 9.28, 22.595], [7.213, 1.731, 15.364], [0.938, 0.483, 20.89], [8.904, 0.53, 20.782], [9.157, 2.287, 16.317], [0.403, 3.299, 13.023], [3.434, 0.366, 14.685], [7.3, 7.997, 14.762], [6.232, 1.724, 13.367], [3.575, 7.061, 15.163], [0.717, 9.319, 18.794], [3.259, 9.275, 18.987], [8.02, 0.511, 17.042], [5.194, 5.033, 11.964], [2.891, 7.35, 16.033], [8.121, 1.544, 16.213], [9.931, 4.332, 16.47], [9.004, 5.0, 18.498], [9.506, 9.243, 16.961], [2.294, 0.534, 13.946], [4.394, 1.097, 14.235], [1.407, 8.644, 13.241], [8.495, 2.668, 12.925], [8.747, 4.708, 14.816], [4.731, 2.887, 11.586], [6.367, 5.762, 19.025]]}, "structure_after_r2SCAN": {"cell_angstrom": [10.5, 10.5, 30.0], "elements": "O Si Si Si O O O Si O O O O O O O Si O O Si Si O O Si O O Si O O Si O Si O Si O Si O O O Si O O O O O Si Si O O O Si O O O O Si O O Si O O O O O Si O Si O Si Si Si O O O O Hf O O O Hf Hf O Hf O Hf Hf O O Hf O O O O Hf O O O O Hf Hf O O O Hf O O Hf O O O O Hf O Hf Hf O O Hf Hf Hf O O O O O O O O O Hf O O Hf Hf Hf Hf O O O O Hf O O O O O O C C Gd O O O O Gd C C Gd O Gd O O O O O O O", "tags": "0001010110010101001110110111000101111000000100001001010101111010110001011212121111122222121211121222222211212221121212112122121111212212112221111111111111111111111111", "positions_angstrom": [[7.743, 0.365, 5.711], [9.655, 6.299, 8.33], [7.18, 1.645, 6.586], [8.296, 6.323, 11.168], [1.966, 5.513, 5.913], [2.835, 3.926, 9.904], [10.245, 7.582, 7.545], [2.003, 9.001, 10.368], [0.972, 10.121, 10.867], [6.762, 8.245, 5.517], [7.498, 1.3, 8.164], [10.316, 1.893, 11.032], [8.402, 5.485, 7.679], [1.468, 4.82, 18.488], [0.429, 5.288, 8.252], [10.273, 1.989, 12.662], [3.124, 0.401, 6.938], [3.268, 7.054, 7.676], [1.957, 7.225, 12.382], [3.299, 3.063, 11.226], [5.807, 8.287, 11.675], [9.973, 4.476, 5.96], [4.431, 7.799, 11.072], [10.672, 0.573, 13.337], [5.882, 6.712, 7.504], [1.684, 4.398, 13.55], [6.813, 5.757, 10.959], [7.276, 9.924, 10.212], [1.796, 0.036, 7.808], [5.55, 1.588, 6.387], [4.544, 6.226, 8.262], [1.507, 7.522, 10.826], [3.195, 3.532, 8.354], [9.233, 6.515, 9.855], [8.433, 4.2, 13.378], [6.815, 3.97, 13.426], [8.288, 7.872, 11.75], [1.057, 1.199, 8.702], [6.973, 10.341, 8.713], [4.412, 6.795, 5.377], [4.245, 4.676, 7.88], [9.366, 8.758, 5.525], [4.045, 2.17, 8.463], [3.622, 6.917, 12.244], [7.913, 9.271, 6.106], [8.308, 4.665, 6.282], [7.144, 5.593, 5.478], [2.264, 9.379, 8.853], [1.772, 4.454, 15.138], [2.872, 6.86, 6.098], [5.365, 10.351, 8.355], [4.556, 6.732, 9.832], [7.734, 9.245, 7.754], [3.529, 9.12, 10.92], [6.051, 6.814, 5.892], [2.444, 1.703, 11.042], [7.751, 3.126, 6.256], [7.22, 9.106, 11.634], [0.933, 9.628, 15.446], [2.857, 6.673, 16.528], [1.312, 5.917, 13.03], [1.903, 3.441, 7.342], [8.937, 5.267, 12.246], [0.908, 4.65, 6.819], [2.995, 4.006, 12.59], [1.301, 10.024, 13.969], [0.64, 10.018, 6.836], [0.274, 8.526, 6.345], [4.538, 0.976, 7.505], [1.069, 1.16, 10.343], [1.712, 7.989, 5.707], [7.344, 10.184, 12.786], [3.968, 4.887, 18.593], [2.873, 4.881, 22.444], [10.623, 1.392, 20.168], [10.846, 1.386, 22.238], [9.208, 6.59, 16.995], [2.874, 8.382, 22.447], [5.343, 1.386, 20.134], [5.425, 4.939, 20.126], [3.939, 1.391, 18.583], [10.625, 4.808, 20.077], [3.929, 9.609, 15.183], [4.34, 8.38, 23.844], [7.004, -0.363, 22.743], [8.12, 1.388, 22.445], [5.592, 4.886, 22.26], [7.004, 6.635, 22.743], [9.471, 3.158, 20.596], [5.635, -0.366, 24.217], [9.168, 1.454, 18.824], [8.45, 3.137, 24.261], [10.599, 8.377, 20.139], [6.704, 3.157, 20.66], [1.5, 1.397, 18.681], [8.117, 8.387, 22.448], [6.754, 8.325, 18.576], [4.34, 1.38, 23.845], [9.597, 1.385, 23.825], [10.889, 6.636, 24.192], [8.448, -0.362, 24.26], [10.845, 4.885, 22.238], [4.339, 4.88, 23.842], [5.592, 8.386, 22.261], [6.724, 1.449, 18.685], [2.814, -0.332, 18.971], [3.192, 6.63, 24.261], [8.958, 8.14, 14.602], [3.192, 3.13, 24.26], [5.635, 6.632, 24.218], [1.76, -0.369, 22.726], [9.514, 6.541, 20.079], [2.813, 6.61, 18.947], [1.76, 3.13, 22.723], [4.245, -0.363, 20.372], [3.191, -0.37, 24.266], [8.02, 3.087, 19.154], [9.597, 4.884, 23.825], [2.829, 3.121, 19.005], [4.245, 3.148, 20.396], [10.89, 3.132, 24.193], [9.18, 8.57, 18.661], [10.887, -0.365, 24.193], [5.635, 3.134, 24.219], [6.738, 6.653, 20.582], [5.593, 1.387, 22.262], [6.747, -0.372, 20.571], [6.935, 6.982, 14.359], [5.41, 8.348, 20.097], [4.23, 6.63, 20.374], [2.874, 1.379, 22.447], [8.074, 6.662, 18.638], [1.759, 6.632, 22.723], [9.596, 8.385, 23.825], [8.04, -0.249, 18.977], [8.119, 4.886, 22.446], [1.52, 6.629, 20.526], [1.537, 3.173, 20.567], [8.45, 6.635, 24.26], [7.004, 3.136, 22.744], [10.845, 8.385, 22.238], [7.7, 1.362, 15.466], [1.545, -0.444, 20.55], [9.514, -0.358, 20.445], [9.647, 2.044, 16.3], [0.674, 3.231, 13.112], [3.815, 0.13, 14.5], [7.951, 7.545, 14.478], [6.655, 1.541, 13.586], [4.34, 5.851, 14.922], [1.317, 8.362, 18.466], [3.859, 8.38, 18.632], [8.769, -0.01, 16.815], [5.327, 4.962, 12.248], [3.59, 6.23, 15.72], [8.729, 1.168, 16.175], [10.342, 4.327, 16.371], [9.386, 4.383, 18.445], [10.193, 8.621, 16.724], [2.658, 0.446, 13.843], [4.72, 1.011, 14.292], [1.581, 8.59, 13.169], [8.782, 2.575, 12.997], [9.045, 4.658, 14.755], [4.892, 2.99, 11.404], [6.875, 4.89, 18.676]]}, "run_times": ["melt and quench of 2 cells with the learned potential PET-MAD, 64 runs (166 atoms): 3,452 to 7,091 s each on 4 vCPUs (AMD EPYC).", "r²SCAN relaxation in VASP, 126 runs (166 atoms): 1,033 to 8,499 s each on 16 vCPUs (AMD EPYC, Intel Xeon).", "HSE06 single point in VASP, 4 runs (166 atoms): 1,476 to 3,916 s each on 16 vCPUs (AMD EPYC)."]}